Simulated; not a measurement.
{"formula": "BiScS3", "space_group": "P2_1/m", "property": "band gap under pressure", "method": {"name": "r²SCAN+rVV10, from cells of slightly less and more volume with the shape and atoms relaxed, at 0 K", "program": "dft", "known_error": "In our tests of r²SCAN on nine mostly stiff crystals without moments, the gap's dE/d ln V was on average 1.0 eV from the measured one and its dE/dP 7 meV per GPa, though a soft crystal's error per GPa can be many times that."}, "notes": ["The slopes leave out spin–orbit coupling, which can change them.", "The remaining notes are on the crystal's structure and ground state.", "Without spin–orbit coupling, the gap in r²SCAN+rVV10 of a compound of Pb, Bi or Po can be far wider than the real one, as it is in PbTe and Bi₂Te₃.", "With spin–orbit coupling a gap in r²SCAN+rVV10 is usually too narrow, so it needn't be nearer the real one than the gap without."], "caution": "Some of these results are doubtful; see the notes after them.", "values": {"gap_slope_with_pressure_meV_per_GPa": null, "gap_slope_with_log_volume_eV": null, "least_direct_gap_slope_with_log_volume_eV": null, "hydrostatic_bulk_modulus_GPa": null}, "structure": {"cell": {"a": 6.365, "b": 3.831, "c": 10.6, "beta": 103.85}, "sites": [["Bi", "2e", 0.1316, 0.25, 0.1599], ["Sc", "2e", 0.2622, 0.25, 0.5174], ["S", "2e", 0.5184, 0.25, 0.3557], ["S", "2e", 0.7262, 0.25, 0.9698], ["S", "2e", 0.9536, 0.25, 0.6301]], "relaxed_in": "r²SCAN+rVV10", "starting_structure": "a calculated one from the Alexandria database"}, "ground_state": {"method": "r²SCAN+rVV10", "program": "dft", "energy_above_hull_meV_per_atom": 50, "band_gap_eV": 1.34, "band_gap_with_spin_orbit_eV": 1.05, "magnetic_order": "none"}, "notes_on_the_results": {"notes": ["Under pressure the structure rearranges, with atoms moving by up to 0.26 Å, so the numbers that follow may be far off, and don't count as results. With 2% less and more volume (steps of 0.02 in ln V), and the shape and atoms relaxed, the pressure changes by −0.10 and −0.60 GPa, which is a bulk modulus of 12.5 GPa. Each 1% of volume changes a by −0.18%, b by −0.02% and c by 1.73%, and the angles too. The r²SCAN+rVV10 gap changes by +48 meV when squeezed and by +32 meV when stretched. Those make no single slope. The squeezed side alone gives a dE/d ln V of −2.42 eV and the stretched side 1.60, and neither counts as a result. The least direct gap changes by +88 meV when squeezed and by −55 meV when stretched. Those make no single slope. The squeezed side alone gives a dE/d ln V of −4.38 eV and the stretched side −2.77, and neither counts as a result."]}, "run_times": {"this_property": ["r²SCAN+rVV10 relaxation in a fixed cell, 9 runs (10 atoms, 150 k-points): from 12 s (4 steps) to 18 s (5 steps) on 16 vCPUs (AMD EPYC), summing to 2.1 min.", "r²SCAN+rVV10 single point with band energies, 3 runs (10 atoms, 36 k-points, bands at 44 k-points): 9 to 15 s each on 4 vCPUs (AMD EPYC), summing to 35 s.", "Together these used 37 vCPU-minutes."]}}